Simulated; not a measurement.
{"material": "amorphous SiO₂/largely crystalline HfO₂ with an oxide layer of 50% Li and 50% Sc", "family": "dipole layers between amorphous silica and largely crystalline hafnia", "design": {"dopant": "Sc", "codopant": "Li", "share": 50}, "added_cations_1e14_per_cm2": {"Li": 3.63, "Sc": 3.63}, "method": "Learned potentials made this structure. NEP89 quenched the two films, and PET-MAD relaxed them, and then, with every mass set to 25 u, melted the middle of the stack at 5000 K, held it at 3200 K for 4.5 ps, cooled it to 1400 K in 9 ps and then to 100 K, and relaxed it. r²SCAN at 500 eV (PAW, Γ point, dipole correction) then relaxed it for up to 12 steps, towards 0.12 eV/Å. Atoms tagged 0 stayed where the potentials put them, and those tagged 2 moved as one body. The undoped stacks' and crystalline oxides' values were calculated beforehand in the DFT code, with the same PAW files. A threshold shift is the vacuum step of a blank, which is the same stack with a layer of HfO₂, less this stack's.", "check_against_measurements": "This method missed its check: for six elements, differences between mean shifts were 0.32 V off, where 0.25 was allowed and predicting no change gives 0.44. That supports a large change's direction, and not its size. The other quantities are unchecked. No measured shift was compared for Li. Measured with Sc alone, in other stacks: −0.05 V for a whole film of its oxide, with fixed charge taken out (Adachi et al., ECS Transactions 11(4), 157, 2007).", "limits": "There is no silicon channel, gate metal or fixed charge, and the layer was put at the interface by hand. The potentials have no explicit long-range electrostatics. PET-MAD's energies favour large dipoles more than r²SCAN's do, so it probably exaggerates differences between layers. The slab's free faces can set its gap. The melt's height is fixed by an assumed volume for each oxide, which the added thickness mostly repeats.", "note": "This is one small glass. Its step scatters from glass to glass by 0.6 to 1.2 V, depending on the layer, so only the mean of many is a prediction. A state's shares are as the DFT code divides it among the atoms, and another division would give other shares.", "zero_of_the_shifts": "The blank only adds HfO₂ to HfO₂, which should shift nothing, yet its vacuum step lies 0.26 ± 0.05 V from that of the stack with no layer, for an unknown cause. So the zero of these shifts is unsure by about that much, and those from the blank were mostly more negative than the measured ones.", "threshold_shift_of_all_cells_V": {"mean": -0.654, "standard_error": 0.082, "cells": 128, "mean_from_the_stack_with_no_layer": -0.389}, "r2SCAN": {"vacuum_step_hafnia_less_silica_eV": 0.265, "slab_gap_eV": 4.104, "highest_filled_state_shares": {"O": 0.95, "Si": 0.01, "Hf": 0.02, "Li": 0.0, "Sc": 0.02}, "lowest_empty_state_shares": {"O": 0.69, "Si": 0.26, "Hf": 0.01, "Li": 0.03, "Sc": 0.01}, "threshold_shift_V": -2.094, "largest_force_left_eV_per_angstrom": 0.071, "dopants": {"Li": {"effective_coordination_number": 2.95, "oxygen_bond_angstrom": 1.964, "share_of_its_oxygens_on_Si": 0.62, "share_of_its_oxygens_on_Hf": 0.62}, "Sc": {"effective_coordination_number": 4.47, "oxygen_bond_angstrom": 2.054, "share_of_its_oxygens_on_Si": 0.28, "share_of_its_oxygens_on_Hf": 0.78}}, "Si_O_Si_bridges": 40, "oxygens_on_one_Si": 16, "O_O_bonds": 0}, "structure_from_the_learned_potentials": {"cell_angstrom": [10.5, 10.5, 28.0], "elements": "O O Si O O Si O O O O Si Si O Si O O Si Si Si O Si O O O Si Si O O O O Si Si O O O O Si O O O O O Si O Si Si O Si O O O O Si O O O O O O O O Si O Si Si Si O O Si O O O O O Hf O O O O O O Hf Hf Hf Hf O Hf Hf O O O O O O O Hf O Hf O O O O O O Hf O Hf Hf O O Hf O Hf O O O O O Hf Hf Hf O O Hf O O O Hf O O O Hf Hf O O Hf O O O O Hf Hf O O O Li Li O O Li Li O Sc Sc O O O Sc Sc O", "tags": "1001110011011110011100101001010001101000000101000011000101100111111101012112212121111221111122222121122112221122212211111111222211122122121122221111111111111111", "positions_angstrom": [[8.913, 3.584, 9.628], [4.109, 6.675, 7.39], [1.584, 4.051, 7.914], [9.233, 6.164, 11.252], [6.673, 5.656, 11.294], [2.572, 4.847, 10.829], [2.352, 7.379, 5.637], [8.678, 5.124, 7.531], [4.301, 9.878, 10.261], [8.028, 5.552, 13.675], [1.629, 8.667, 6.358], [8.065, 5.323, 12.088], [0.374, 7.775, 12.659], [1.528, 8.67, 9.552], [4.288, 8.222, 12.602], [1.655, 8.47, 7.984], [7.398, 9.168, 8.447], [1.033, 9.793, 16.885], [8.182, 10.407, 11.264], [3.419, 1.833, 10.076], [3.836, 0.393, 6.216], [2.869, 3.189, 7.446], [1.19, 8.496, 17.896], [0.127, 3.354, 7.75], [3.851, 2.996, 15.855], [7.943, 5.652, 6.167], [7.91, 9.407, 5.347], [7.484, 10.36, 12.755], [6.96, 10.434, 7.527], [3.98, 5.638, 10.553], [5.672, 6.67, 7.81], [6.789, 10.482, 5.906], [5.194, 10.15, 5.666], [1.812, 10.328, 9.561], [2.538, 10.166, 12.268], [5.534, 3.272, 6.572], [0.243, 6.822, 11.421], [0.074, 8.82, 5.87], [6.182, 8.06, 8.506], [6.534, 6.389, 6.479], [7.602, 4.289, 5.294], [2.514, 9.981, 5.964], [3.943, 3.288, 6.216], [2.59, 8.075, 10.594], [9.007, 8.393, 6.073], [3.511, 9.103, 11.535], [3.984, 0.674, 7.821], [2.973, 6.073, 6.384], [8.116, 2.613, 7.197], [3.692, 1.853, 5.462], [0.023, 2.269, 11.518], [1.857, 4.336, 9.48], [9.042, 3.619, 8.045], [3.614, 4.779, 5.562], [7.008, 1.477, 5.261], [0.251, 7.675, 9.966], [8.846, 6.849, 5.52], [3.036, 3.601, 11.832], [4.97, 2.503, 14.806], [8.65, 8.45, 7.671], [5.913, 5.393, 8.778], [3.411, 0.401, 9.358], [9.723, 9.968, 11.232], [9.061, 2.7, 11.013], [4.239, 2.546, 11.28], [5.499, 5.065, 10.335], [7.811, 2.024, 14.149], [5.392, 3.476, 10.59], [7.038, 2.917, 6.031], [7.582, 9.522, 9.991], [1.665, 5.462, 7.136], [4.908, 1.55, 12.314], [0.443, 6.092, 22.732], [10.337, 4.275, 16.945], [3.311, 4.42, 18.537], [8.084, 7.833, 20.723], [5.363, 0.837, 20.918], [4.266, 2.585, 19.147], [8.128, 2.581, 22.678], [1.916, 9.539, 15.576], [0.438, 2.592, 22.737], [5.993, 9.056, 16.46], [3.07, 7.753, 18.374], [0.378, 8.369, 14.515], [9.636, 7.941, 17.839], [0.436, 9.594, 22.739], [6.836, 4.332, 22.305], [1.235, 5.397, 15.736], [2.152, 5.856, 17.577], [9.997, 9.622, 16.379], [4.784, 9.976, 14.822], [9.435, 6.237, 18.957], [8.084, 4.33, 20.72], [8.128, 9.578, 22.684], [5.363, 4.337, 20.915], [1.586, 7.843, 22.31], [0.113, 0.84, 20.921], [0.077, 2.453, 17.608], [2.834, 7.848, 20.723], [3.447, 1.558, 16.606], [4.123, 8.13, 16.778], [8.084, 0.829, 20.725], [5.363, 7.84, 20.917], [9.149, 2.779, 18.912], [3.074, 1.119, 18.56], [0.111, 7.842, 20.923], [4.248, 2.588, 21.204], [6.834, 7.833, 22.308], [9.198, 9.375, 19.078], [6.747, 5.648, 18.723], [1.584, 0.842, 22.313], [8.133, 6.077, 22.678], [9.499, 2.587, 21.207], [2.506, 3.717, 15.211], [5.687, 2.586, 22.732], [2.879, 9.594, 22.683], [7.913, 4.718, 16.282], [8.055, 1.463, 10.773], [8.34, 4.675, 18.298], [8.827, 0.213, 14.72], [8.881, 3.641, 14.902], [0.091, 4.42, 14.289], [7.74, 7.778, 17.113], [5.944, 0.993, 13.957], [2.834, 4.34, 20.719], [2.884, 6.092, 22.673], [2.881, 2.595, 22.681], [9.501, 6.086, 21.206], [7.076, 0.08, 15.732], [6.003, 7.538, 15.075], [4.16, 6.217, 19.137], [9.497, 9.589, 21.21], [6.832, 0.832, 22.31], [3.578, 9.681, 18.985], [5.69, 6.086, 22.729], [4.251, 6.089, 21.201], [8.802, 8.563, 14.443], [0.113, 4.337, 20.921], [6.18, 9.306, 18.437], [1.177, 0.614, 17.772], [1.588, 4.34, 22.308], [4.246, 9.59, 21.208], [5.686, 9.585, 22.736], [2.834, 0.846, 20.726], [4.382, 4.067, 16.935], [7.591, 0.024, 19.047], [1.605, 3.635, 13.418], [0.114, 10.433, 13.823], [2.095, 6.962, 14.734], [3.164, 0.332, 15.153], [9.166, 6.85, 9.186], [1.396, 5.674, 11.562], [7.899, 6.908, 15.176], [4.015, 7.987, 14.547], [9.668, 1.889, 15.85], [8.436, 3.749, 12.085], [10.206, 6.916, 15.927], [6.794, 7.543, 19.099], [0.716, 0.419, 11.981], [1.834, 2.946, 18.462]]}, "structure_after_r2SCAN": {"cell_angstrom": [10.5, 10.5, 28.0], "elements": "O O Si O O Si O O O O Si Si O Si O O Si Si Si O Si O O O Si Si O O O O Si Si O O O O Si O O O O O Si O Si Si O Si O O O O Si O O O O O O O O Si O Si Si Si O O Si O O O O O Hf O O O O O O Hf Hf Hf Hf O Hf Hf O O O O O O O Hf O Hf O O O O O O Hf O Hf Hf O O Hf O Hf O O O O O Hf Hf Hf O O Hf O O O Hf O O O Hf Hf O O Hf O O O O Hf Hf O O O Li Li O O Li Li O Sc Sc O O O Sc Sc O", "tags": "1001110011011110011100101001010001101000000101000011000101100111111101012112212121111221111122222121122112221122212211111111222211122122121122221111111111111111", "positions_angstrom": [[8.92, 3.734, 9.609], [4.109, 6.675, 7.39], [1.584, 4.051, 7.914], [9.242, 6.268, 11.171], [6.654, 5.775, 11.274], [2.57, 4.924, 10.804], [2.352, 7.379, 5.637], [8.678, 5.124, 7.531], [4.368, 9.975, 10.232], [8.085, 5.795, 13.601], [1.629, 8.667, 6.358], [8.067, 5.469, 12.037], [0.348, 7.892, 12.62], [1.584, 8.712, 9.55], [4.477, 8.338, 12.509], [1.655, 8.47, 7.984], [7.398, 9.168, 8.447], [1.147, 10.227, 16.739], [8.262, 10.557, 11.18], [3.403, 1.904, 10.054], [3.836, 0.393, 6.216], [2.869, 3.189, 7.446], [1.287, 8.936, 17.756], [0.127, 3.354, 7.75], [3.976, 3.427, 15.674], [7.943, 5.652, 6.167], [7.91, 9.407, 5.347], [7.6, 10.662, 12.679], [6.96, 10.434, 7.527], [3.978, 5.703, 10.529], [5.672, 6.67, 7.81], [6.789, 10.482, 5.906], [5.194, 10.15, 5.666], [1.847, 10.376, 9.543], [2.563, 10.153, 12.234], [5.534, 3.272, 6.572], [0.246, 6.911, 11.415], [0.074, 8.82, 5.87], [6.182, 8.06, 8.506], [6.534, 6.389, 6.479], [7.602, 4.289, 5.294], [2.514, 9.981, 5.964], [3.943, 3.288, 6.216], [2.701, 8.126, 10.53], [9.007, 8.393, 6.073], [3.601, 9.162, 11.486], [3.984, 0.674, 7.821], [2.973, 6.073, 6.384], [8.116, 2.613, 7.197], [3.692, 1.853, 5.462], [0.047, 2.445, 11.437], [1.853, 4.383, 9.468], [9.042, 3.619, 8.045], [3.614, 4.779, 5.562], [7.008, 1.477, 5.261], [0.303, 7.751, 9.965], [8.846, 6.849, 5.52], [3.022, 3.678, 11.802], [5.101, 2.925, 14.626], [8.65, 8.45, 7.671], [5.913, 5.393, 8.778], [3.437, 0.462, 9.357], [9.812, 10.143, 11.11], [9.068, 2.843, 10.975], [4.224, 2.628, 11.26], [5.498, 5.129, 10.338], [7.942, 2.388, 14.081], [5.395, 3.544, 10.594], [7.038, 2.917, 6.031], [7.628, 9.582, 9.974], [1.665, 5.462, 7.136], [4.874, 1.627, 12.287], [0.523, 6.59, 22.565], [10.416, 4.654, 16.74], [3.439, 4.888, 18.365], [8.164, 8.331, 20.556], [5.443, 1.336, 20.751], [4.381, 3.063, 18.975], [8.208, 3.079, 22.51], [2.031, 9.96, 15.438], [0.518, 3.09, 22.57], [6.127, 9.444, 16.317], [3.16, 8.222, 18.229], [0.489, 8.734, 14.383], [9.73, 8.393, 17.707], [0.516, 10.092, 22.571], [6.916, 4.83, 22.138], [1.344, 5.806, 15.596], [2.242, 6.278, 17.411], [10.114, 10.038, 16.233], [4.914, 10.334, 14.705], [9.536, 6.683, 18.803], [8.164, 4.828, 20.552], [8.208, 10.076, 22.516], [5.443, 4.835, 20.748], [1.666, 8.341, 22.142], [0.193, 1.338, 20.754], [0.192, 2.88, 17.498], [2.914, 8.347, 20.555], [3.586, 1.996, 16.44], [4.242, 8.547, 16.651], [8.164, 1.327, 20.558], [5.443, 8.339, 20.75], [9.254, 3.234, 18.783], [3.193, 1.591, 18.396], [0.191, 8.34, 20.755], [4.328, 3.086, 21.037], [6.914, 8.331, 22.141], [9.294, 9.862, 18.9], [6.83, 6.133, 18.598], [1.664, 1.34, 22.145], [8.213, 6.575, 22.511], [9.579, 3.085, 21.039], [2.616, 4.12, 15.041], [5.767, 3.084, 22.565], [2.959, 10.092, 22.515], [8.01, 5.161, 16.194], [8.114, 1.59, 10.616], [8.402, 5.13, 18.21], [8.971, 0.6, 14.623], [9.016, 4.026, 14.873], [0.171, 4.806, 14.146], [7.843, 8.207, 16.977], [6.085, 1.35, 13.894], [2.914, 4.838, 20.552], [2.964, 6.59, 22.506], [2.961, 3.094, 22.514], [9.581, 6.584, 21.039], [7.197, 0.47, 15.6], [6.116, 7.889, 14.964], [4.256, 6.696, 18.97], [9.577, 10.087, 21.042], [6.912, 1.33, 22.142], [3.683, 10.151, 18.813], [5.77, 6.584, 22.562], [4.331, 6.587, 21.033], [8.911, 8.922, 14.354], [0.193, 4.835, 20.754], [6.292, 9.795, 18.275], [1.302, 1.052, 17.616], [1.668, 4.838, 22.14], [4.326, 10.088, 21.04], [5.766, 10.084, 22.568], [2.914, 1.344, 20.558], [4.49, 4.516, 16.746], [7.71, 0.532, 18.854], [1.647, 3.914, 13.372], [0.207, 10.755, 13.645], [2.216, 7.36, 14.608], [3.314, 0.715, 15.034], [9.242, 6.864, 9.184], [1.408, 5.768, 11.538], [7.995, 7.255, 15.065], [4.134, 8.331, 14.461], [9.824, 2.253, 15.75], [8.419, 3.896, 12.022], [10.336, 7.312, 15.816], [6.854, 8.028, 18.971], [0.83, 0.608, 11.802], [1.953, 3.41, 18.293]]}, "run_times": ["melt and quench of 2 cells with the learned potential PET-MAD, 64 runs (160 atoms): 2,253 to 5,041 s each on 4 vCPUs (AMD EPYC, Intel Xeon).", "r²SCAN relaxation, 128 runs (160 atoms): 98 to 742 s each on 16 vCPUs (AMD EPYC, Intel Xeon).", "HSE06 single point, 4 runs (160 atoms): 437 to 565 s each on 16 vCPUs (AMD EPYC)."]}